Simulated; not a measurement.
{"formula": "BaBiAlS4", "space_group": "P2_1/m", "property": "refractive index and optical absorption", "method": {"name": "r²SCAN+rVV10 by independent particles, moved to HSE06's gap, without excitons, local fields, phonons or spin–orbit coupling", "program": "dft", "known_error": "In our tests on 54 crystals with direct gaps over 1.2 eV, it missed the refractive index measured below the gap by 3% on average, while Abbe numbers were about a quarter too high, and absorption near the edge was often only half the measured."}, "notes": ["If p, d or f levels of Bi form a band edge, spin–orbit coupling mixes them, which can brighten a weak or forbidden transition, though not one that parity forbids, and can shrink the spread between polarisations.", "The onsets share the error of HSE06's gap. In our tests on 56 compounds of Tl, Pb or Bi, HSE06 without spin–orbit coupling missed the measured gap by 0.5 eV on average, and was usually too wide.", "Coordinates of k are in the reciprocal axes of the conventional cell.", "The remaining notes are on the crystal's structure and ground state.", "Without spin–orbit coupling, the gap in r²SCAN+rVV10 of a compound of Pb, Bi or Po can be far wider than the real one, as it is in PbTe and Bi₂Te₃.", "With spin–orbit coupling a gap in r²SCAN+rVV10 is usually too narrow, so it needn't be nearer the real one than the gap without."], "caution": "Some of these results are doubtful; see the notes after them.", "values": {"refractive_index_at_long_wavelengths": 2.55, "electronic_permittivity": 6.49, "refractive_index_at_589_nm": 2.75, "refractive_index_at_589_nm_by_polarisation": {"along b": 2.68, "perpendicular to the bc plane": 2.76, "along c": 2.8}, "birefringence_at_long_wavelengths": 0.123, "birefringence_at_589_nm": 0.112, "abbe_number": 9.4, "onset_of_direct_absorption_at_1_per_μm_eV": 3.01, "onset_above_band_gap_eV": 0.22, "onset_of_direct_absorption_at_10_per_μm_eV": 3.26, "direct_absorption_at_589_nm_per_μm": 0, "efficiency_of_an_ideal_solar_cell_0.5_μm_thick_by_direct_absorption_percent": 4.2}, "structure": {"cell": {"a": 6.646, "b": 6.741, "c": 8.441, "beta": 108.15}, "sites": [["Ba", "2e", 0.2356, 0.25, 0.4417], ["Bi", "2e", 0.2744, 0.25, 0.9698], ["Al", "2e", 0.7321, 0.25, 0.8178], ["S", "2e", 0.9217, 0.25, 0.644], ["S", "2e", 0.9395, 0.25, 0.0824], ["S", "4f", 0.4943, 0.0055, 0.2277]], "relaxed_in": "r²SCAN+rVV10", "starting_structure": "a calculated one from the Alexandria database"}, "ground_state": {"method": "r²SCAN+rVV10", "program": "dft", "energy_above_hull_meV_per_atom": 58, "magnetic_order": "none"}, "notes_on_the_results": {"notes": ["Every transition is moved up by 0.50 eV, which makes the least direct gap 2.92 eV, as in HSE06. The band gap in HSE06 is 2.79 eV, and without phonons nothing is absorbed between the two.", "The transition across r²SCAN+rVV10's least direct gap, at the zone-boundary point k = (0.5, 0, −0.5), is weak: its Kane energy 2|p|²/m is 0.36 eV, as a mean over polarisations. The first transition at that point whose mean Kane energy is 1 eV or more lies 1.12 eV higher.", "Some polarisation reaches 1 per μm at 2.98 eV, and at 3.24 eV all of them do, a spread of 0.25 eV. The first polarisation lies along b and the last nearly perpendicular to the ab plane, 90° apart.", "Up to 10 eV, the mean ε₂, smoothed by 0.1 eV, has a peak of 12 at 4.7 eV.", "Sunlight (AM1.5G) offers 3.2 mA/cm² above the band gap of 2.79 eV, of which a film 500 nm thick on a mirror, with no reflection at its front, absorbs 1.8 by direct transitions. With only the radiative loss of a perfect absorber with that gap, a film's efficiency would be 4.2%.", "Spin–orbit coupling, which is left out, narrows the least direct gap by 0.49 eV, and may move the onsets by as much. The Abbe number would be lower, with the edge so near to blue light. A solar cell's efficiency could be far from this one."]}, "run_times": {"this_property": ["HSE06 single point with band energies (14 atoms, 24 k-points, bands at 7 k-points): 20 s on 16 vCPUs (AMD EPYC).", "r²SCAN+rVV10 single point with independent-particle optics (14 atoms, 60 k-points, 128 bands, k·p interpolation between the k-points): 96 s on 4 vCPUs (AMD EPYC).", "r²SCAN+rVV10 single point with independent-particle optics (14 atoms, 60 k-points, 1 k-point for the optics, 35 empty bands): 36 s on 4 vCPUs (AMD EPYC).", "Together these used 14 vCPU-minutes."]}}